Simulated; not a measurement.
{"formula": "GdGa6", "space_group": "P4/nbm", "property": "Raman spectrum", "method": {"name": "harmonic modes at Γ, from force constants by displacements in r²SCAN", "program": "The DFT code, with our own scripts for the modes and their symmetries", "known_error": "In our tests on 8 metals, half of 23 measured Raman lines were met within 2.1%, but three were 13 to 15% off; none of those crystals had an imaginary mode at Γ."}, "notes": ["The lines' areas aren't calculated.", "Scattering by magnons is left out.", "A negative frequency is an imaginary one.", "The k-points can move a metal's low modes far: in our tests a denser mesh raised one by half in one metal, and made a large imaginary one real in another.", "The remaining notes are on the crystal's structure and ground state.", "r²SCAN can choose the wrong magnetic order in a metal."], "caution": "Some of these results are doubtful; see the notes after them.", "structure": {"origin_choice": 2, "cell": {"a": 5.948, "c": 7.541}, "sites": [["Gd", "2c", 0.75, 0.25, 0], ["Ga", "4g", 0.25, 0.25, 0.1612], ["Ga", "8m", 0.0591, 0.9409, 0.3488]], "relaxed_in": "r²SCAN", "starting_structure": "a calculated one from the Materials Project"}, "values": {"lines_allowed_by_symmetry": 13, "strongest_line_cm-1": null, "strongest_line_percent_of_area": null, "strongest_line_efficiency_1e-9_per_cm_per_sr": null, "total_efficiency_1e-9_per_cm_per_sr": null, "lines": [{"frequency_cm-1": -26, "symmetry": "Eg", "kinetic_energy_and_motion": "Ga 97%"}, {"frequency_cm-1": 52, "symmetry": "A1g", "kinetic_energy_and_motion": "Ga 100%"}, {"frequency_cm-1": 62, "symmetry": "B2g", "kinetic_energy_and_motion": "Ga 99%"}, {"frequency_cm-1": 66, "symmetry": "Eg", "kinetic_energy_and_motion": "Ga 100%"}, {"frequency_cm-1": 96, "symmetry": "Eg", "kinetic_energy_and_motion": "Gd 90%"}, {"frequency_cm-1": 101, "symmetry": "B2g", "kinetic_energy_and_motion": "Gd 96%"}, {"frequency_cm-1": 127, "symmetry": "B1g", "kinetic_energy_and_motion": "Ga 100%"}, {"frequency_cm-1": 157, "symmetry": "Eg", "kinetic_energy_and_motion": "Ga 94%"}, {"frequency_cm-1": 198, "symmetry": "Eg", "kinetic_energy_and_motion": "Ga 99%"}, {"frequency_cm-1": 225, "symmetry": "A1g", "kinetic_energy_and_motion": "Ga 100%"}, {"frequency_cm-1": 234, "symmetry": "B2g", "kinetic_energy_and_motion": "Ga 97%"}, {"frequency_cm-1": 240, "symmetry": "Eg", "kinetic_energy_and_motion": "Ga 99%"}, {"frequency_cm-1": 265, "symmetry": "A1g", "kinetic_energy_and_motion": "Ga 100%"}], "optical_modes_by_where_symmetry_allows_them": {"Raman": "3A1g + B1g + 3B2g + 6Eg", "infrared": "3A2u + 5Eu", "neither Raman nor infrared": "2A1u + 2A2g + 2B1u + B2u"}}, "ground_state": {"method": "r²SCAN", "program": "dft", "energy_above_hull_meV_per_atom": 0, "magnetic_order": "antiferromagnetic"}, "notes_on_the_results": {"notes": ["In r²SCAN the crystal has no gap, so any laser would be in resonance.", "An imaginary frequency means that in r²SCAN the crystal would distort along that vibration. Moving the atoms along the vibration at 29i cm⁻¹ would lower the space group to P4bm.", "An imaginary mode, A2u at 29i cm⁻¹, isn't Raman-active, and so isn't among the lines.", "Its harmonic spectrum, by frozen waves, has a mode of 28i cm⁻¹ at Γ, so the crystal may distort at 0 K, and all of this is for the undistorted structure. r²SCAN can invent an imaginary mode in a magnetic metal: in our test it gave a stable ferromagnet (hcp Co) a large one, in two programs."]}, "run_times": {"this_property": ["r²SCAN finite-difference Γ-point phonons with their ground state (14 atoms, 360 k-points, spin-polarised): 28 min on 16 vCPUs (Intel Xeon)."]}}